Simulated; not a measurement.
{"formula": "ScAu3Zn2", "space_group": "P-3m1", "property": "relaxed structure and formation energy", "method": {"name": "r²SCAN", "program": "our DFT code", "known_error": "On alloys and other crystals with few anions or none in our tests, it missed measured formation enthalpies by 0.05 eV per atom and volumes by 1.5% on average. Its competing phases and elements may have used any of our builds. Put on one zero, their energies agreed within 0.13 meV per atom in nine of ten, but about one magnetic run in fifty ended in another state."}, "notes": ["A learned potential took the relaxation's first steps, and DFT finished it. No distortion of lower symmetry was looked for, except any that an order of spins or orbitals brings, so the crystal may be unstable against one.", "The values with spin–orbit coupling rest on a further run, with no atom moved. All the others leave it out. In our tests on six compounds, our DFT code and VASP differed by 0.01 eV per atom on average in the coupling's effect on the formation energy.", "The hull is built from a list of measured and predicted phases of these elements, in the same method. Most of those were relaxed by a learned potential and then loosely by DFT, which in a few left the potential's cell as it was.", "In our tests the cohesive energies of 22 transition metals missed by 0.4 eV per atom on average, and a compound carries its elements' errors in proportion.", "The states at the Fermi level are averaged over about 0.1 eV.", "A label such as Au1 counts that element's sites, in the structure's order.", "The formation energy is relative to hcp Sc (ferromagnetic in r²SCAN, unlike the real metal; the moments lower that metal by about 40 meV per Sc atom), fcc Au and hcp Zn.", "Our list of phases has no other structure of this formula, so none was compared."], "values": {"formation_energy_eV_per_atom": -0.491, "energy_above_hull_meV_per_atom": 45, "cohesive_energy_eV_per_atom": 3.36, "band_gap_eV": 0.0, "states_at_fermi_level_per_eV_per_atom": 0.35, "unenhanced_sommerfeld_coefficient_mJ_per_K2_per_mol_of_atoms": 0.82, "density_g_per_cm3": 12.56, "volume_Å3_per_atom": 16.9, "magnetic_order": "none", "formation_energy_with_spin_orbit_eV_per_atom": -0.504, "band_gap_with_spin_orbit_eV": 0.0, "states_at_fermi_level_with_spin_orbit_per_eV_per_atom": 0.35, "dimensions_of_bonding": 3, "is_polar": false, "nearest_neighbours_Å": {"Au–Zn": 2.6, "Sc–Au": 2.81}, "neighbours": {"Sc": "8 Au (1 at 2.81, 6 at 2.85 and 1 at 2.91 Å) and 6 Zn (3 at 3.15 and 3 at 3.27 Å)", "Au1": "5 Zn (1 at 2.60, 3 at 2.69 and 1 at 3.11 Å), 3 Sc at 2.85 Å and 3 Au at 3.16 Å", "Au2": "7 Zn (3 at 2.74, 1 at 2.81 and 3 at 2.86 Å), 1 Sc at 2.91 Å and 6 Au (3 at 3.09 and 3 at 3.16 Å)", "Au3": "4 Zn (3 at 2.74 and 1 at 2.89 Å), 4 Sc (1 at 2.81 and 3 at 2.85 Å) and 3 Au at 3.11 Å", "Zn1": "8 Au (6 at 2.74 and 2 at 3.11 Å) and 6 Sc at 3.27 Å", "Zn2": "8 Au (2 at 2.60 and 6 at 2.74 Å) [cube]", "Zn3": "8 Au at 2.69 to 2.89 Å and 3 Sc at 3.15 Å"}, "shortest_distances_of_other_pairs_Å": {"Zn–Zn": 3.28}, "lowest_mixture_of_other_formulas": [{"formula": "ScAu2", "space_group": "I4/mmm", "share_of_atoms": 0.5, "formation_energy_eV_per_atom": -0.874, "structure_is_from": "the Materials Project"}, {"formula": "Au2Zn3", "space_group": "Cmcm", "share_of_atoms": 0.278, "formation_energy_eV_per_atom": -0.211, "structure_is_from": "Alexandria"}, {"formula": "AuZn3", "space_group": "Pm-3n", "share_of_atoms": 0.222, "formation_energy_eV_per_atom": -0.18, "structure_is_from": "the Materials Project"}], "energy_above_that_mixture_meV_per_atom": 45}, "structure": {"cell": {"a": 4.527, "c": 11.422}, "sites": [["Sc", "2d", "1/3", "2/3", 0.1725], ["Au", "2c", 0, 0, 0.2721], ["Au", "2d", "1/3", "2/3", 0.4276], ["Au", "2d", "1/3", "2/3", 0.9266], ["Zn", "1a", 0, 0, 0], ["Zn", "1b", 0, 0, 0.5], ["Zn", "2d", "1/3", "2/3", 0.6734]], "relaxed_in": "r²SCAN", "before_relaxation": {"source": "a calculated one from the Alexandria database", "space_group": "P-3m1", "cell": {"a": 4.585, "c": 11.491}, "sites": [["Sc", "2d", "1/3", "2/3", 0.1726], ["Au", "2c", 0, 0, 0.2693], ["Au", "2d", "1/3", "2/3", 0.4257], ["Au", "2d", "1/3", "2/3", 0.9248], ["Zn", "1a", 0, 0, 0], ["Zn", "1b", 0, 0, 0.5], ["Zn", "2d", "1/3", "2/3", 0.6746]]}}, "notes_on_the_results": {"notes": ["No lower state came from starting with parallel or opposed spins."]}, "run_times": {"relaxation_and_ground_state": ["The learned potential PET-MAD, first guess at the structure, which DFT may not use (12 atoms): 18 s on 4 vCPUs (AMD EPYC).", "Our DFT code, r²SCAN single point, 8 runs (12 atoms): from 8 s (192 k-points, light settings) to 36 s (192 k-points, spin-polarised, light settings) on 4 vCPUs, summing to 2.1 min.", "Our DFT code, r²SCAN single point, 4 runs (24 atoms, spin-polarised, light settings): from 15 s (128 k-points) to 36 s (96 k-points) on 16 vCPUs, summing to 98 s.", "Our DFT code, r²SCAN relaxation (12 atoms, 243 k-points, 6 steps): 15 s on 16 vCPUs (AMD EPYC).", "Our DFT code, r²SCAN single point with band energies (12 atoms, 243 k-points, bands at 139 k-points): 12 s on 16 vCPUs (AMD EPYC).", "Our DFT code, r²SCAN single point with density of states (12 atoms, 144 k-points, 1,152-point k-mesh for the density of states): 9 s on 16 vCPUs (AMD EPYC).", "Our DFT code, r²SCAN+SOC single point with density of states (12 atoms, 144 k-points, 1,152-point k-mesh for the density of states): 1.8 min on 16 vCPUs (Intel Xeon).", "Together these used 75 vCPU-minutes."]}}